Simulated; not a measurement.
{"material": "amorphous Si₆₁B₃₉ oxynitride with 59% N", "family": "silicate glasses and oxynitrides", "design": {"base": "Si", "second": "B", "second_percent": 39, "third": null, "third_percent": 0, "fourth": null, "fourth_percent": 0, "nitrogen": 59}, "nominal_atomic_percent": {"B": 16.29, "N": 34.35, "O": 23.87, "Si": 25.48}, "method": "One cell of this glass, which learned potentials quenched from the melt and DFT then relaxed. One cell's values scatter about the glass's. Springs kept the hot anions from pairing. So fast a quench leaves more disorder than a real glass has, and the composition may really crystallise or unmix. VASP then calculated the cells in r²SCAN+rVV10 at one k-point, without spin. A cell counts as relaxed if no force is over 0.15 eV/Å. A learned potential proposes how the ions follow a strain or a field, and directions in which it slides are pinned. That can leave one cell's modulus a fifth too high. The moduli are Voigt's averages, an upper bound. Neighbours are counted within 1.32 times the cation's usual distance to its three nearest anions, and their means are over the cations. The mean bond length averages each kind of bond's median. The formation energy is from the elements' crystals and molecules, whose runs had their own cutoff and k-meshes, with no correction. The electrons' responses are plain r²SCAN's. The spectrum is of independent electrons on a finer mesh, with the empty bands raised by HSE06's shift. Tauc's line is fitted where α is 30,000 to 200,000 per cm, and no gap is given where it ends well below the cells' lowest transitions. The index is at 633 nm, from ε∞ in a finite field, with that spectrum's dispersion.", "check_against_measurements": {"summary": "Against measurements on dense films and bulk glasses of oxides and oxynitrides, this method's mean error, and its root-mean-square error in a change, were: density 1% low and 5% (45 cases); Young's modulus 18% low and 21% (29 cases); index 1% high and 3% (34 cases); dielectric constant κ 3% low and 37% (76 cases); Tauc gap 13% low and 23% (31 cases, and 1 with no value). Over amorphous materials of all sorts, they were 1% high and 2% for 50 bond lengths, and 1% high and 13% for 53 coordination numbers. No formation energy or thermal conductivity was compared.", "properties": {"density": {"bar": "met", "least_change_taken_as_resolved": "12%"}, "Young's modulus": {"bar": "missed, with an error in a change of 21% (23% among films), against a bar of 11% and 64% for predicting no change", "least_change_taken_as_resolved": "26%"}, "refractive index": {"bar": "missed, with an error in a change of 4.1% among films, against a bar of 3.5% and 19% for predicting no change", "least_change_taken_as_resolved": "7%"}, "dielectric constant κ": {"bar": "missed, with an error in a change of 37% (45% among films), against a bar of 15% and 90% for predicting no change", "least_change_taken_as_resolved": "57%"}, "Tauc gap": {"bar": "missed, with an error in a change of 23%, against a bar of 9% and 39% for predicting no change", "least_change_taken_as_resolved": "26%"}, "mean bond length": {"bar": "missed, with an error in a change of 2.7% among films, against a bar of 2% and 22% for predicting no change", "least_change_taken_as_resolved": "4%"}, "mean coordination number": {"bar": "missed, with an error in a change of 13% (15% among films), against a bar of 10% and 69% for predicting no change", "least_change_taken_as_resolved": "17%"}}}, "caution": "Some of these results are doubtful; see the notes after them.", "atoms_in_the_cell": {"B": 17, "N": 35, "O": 25, "Si": 26}, "density_g_per_cm3": 2.425, "youngs_modulus_gpa": 137.501, "mean_coordination": 3.558, "mean_bond_length_angstrom": 1.608, "formation_energy_ev_per_atom": -1.662, "static_dielectric_constant": 5.646, "refractive_index": 1.75, "tauc_gap_ev": 4.454, "bulk_modulus_gpa": 90.817, "shear_modulus_gpa": 55.104, "electronic_dielectric_constant": 2.992, "hse06_gap_between_levels_at_gamma_ev": 3.091, "failures": [], "structure_from_the_learned_potential": {"cubic_cell_side_angstrom": 10.733, "positions_angstrom": {"B": [[8.587, 0.552, 1.042], [1.765, 8.528, 2.736], [5.864, 7.367, 4.91], [4.616, 3.511, 0.72], [6.06, 4.871, 5.669], [0.078, 0.622, 7.6], [8.446, 10.348, 3.235], [10.517, 2.973, 8.682], [3.299, 10.319, 2.598], [8.185, 10.282, 9.53], [0.725, 6.204, 9.075], [2.429, 3.204, 1.761], [7.446, 7.337, 3.139], [0.258, 10.456, 3.622], [6.164, 4.5, 0.56], [0.648, 4.762, 7.36], [0.892, 2.0, 3.592]], "N": [[7.517, 5.048, 5.917], [1.254, 0.709, 4.129], [10.305, 2.501, 3.891], [0.651, 9.457, 2.594], [6.877, 9.997, 9.015], [10.5, 1.53, 8.649], [0.204, 7.333, 8.306], [9.622, 10.688, 4.022], [4.713, 0.963, 9.846], [0.801, 10.122, 7.923], [8.109, 2.233, 5.543], [0.141, 3.299, 10.073], [8.037, 3.943, 3.254], [1.62, 7.229, 2.032], [0.256, 6.109, 10.474], [5.264, 8.673, 5.099], [3.541, 2.637, 1.051], [2.771, 10.633, 1.268], [7.083, 10.264, 3.661], [5.611, 3.452, 5.759], [3.984, 3.294, 8.112], [8.462, 10.094, 1.804], [5.28, 6.014, 5.212], [9.866, 4.353, 1.661], [9.073, 9.377, 8.8], [3.042, 9.01, 3.211], [2.938, 10.028, 5.795], [6.539, 7.872, 2.245], [3.132, 4.704, 6.266], [0.652, 8.946, 10.597], [4.607, 8.771, 9.696], [1.557, 5.159, 8.434], [5.61, 3.49, 10.383], [7.263, 7.385, 4.605], [1.877, 4.515, 1.326]], "O": [[2.596, 7.104, 10.248], [0.232, 0.765, 0.742], [7.591, 9.716, 6.358], [8.742, 1.808, 1.646], [9.478, 7.146, 5.877], [5.886, 10.226, 0.913], [10.446, 0.996, 6.342], [5.812, 0.68, 5.783], [7.405, 7.411, 7.399], [0.547, 5.555, 6.254], [3.179, 2.026, 5.606], [1.814, 2.607, 2.797], [10.475, 3.755, 7.551], [5.068, 4.613, 1.459], [2.994, 7.305, 5.185], [7.384, 5.033, 0.762], [3.088, 5.312, 3.613], [3.867, 0.503, 3.489], [2.75, 8.247, 7.818], [4.13, 6.161, 8.514], [8.593, 6.6, 2.715], [6.423, 2.12, 7.959], [0.908, 8.381, 5.94], [2.123, 1.347, 9.901], [8.461, 0.546, 10.416]], "Si": [[3.605, 8.768, 4.828], [1.08, 10.136, 1.052], [2.846, 0.668, 4.792], [3.641, 7.674, 9.087], [0.312, 4.568, 0.452], [3.383, 1.125, 0.175], [8.402, 5.188, 2.028], [6.801, 9.473, 2.028], [3.963, 3.224, 6.365], [1.901, 9.277, 6.928], [5.223, 2.44, 9.065], [5.477, 10.087, 10.02], [3.224, 4.918, 8.023], [9.578, 1.358, 5.051], [10.705, 8.969, 8.963], [6.537, 2.022, 6.338], [2.302, 5.746, 2.328], [9.329, 2.982, 2.55], [1.233, 7.398, 0.309], [7.952, 3.795, 4.886], [0.165, 7.116, 6.584], [6.454, 9.981, 5.197], [3.585, 5.827, 5.117], [7.645, 8.994, 7.834], [7.957, 6.755, 5.984], [0.573, 1.64, 10.144]]}}, "structure_relaxed_by_dft": {"cubic_cell_side_angstrom": 10.73, "positions_angstrom": {"B": [[8.588, 0.56, 1.038], [1.771, 8.509, 2.749], [5.862, 7.37, 4.929], [4.586, 3.516, 0.685], [6.071, 4.869, 5.686], [0.077, 0.612, 7.603], [8.448, 10.346, 3.238], [10.521, 2.968, 8.674], [3.305, 10.315, 2.599], [8.173, 10.288, 9.529], [0.739, 6.213, 9.073], [2.428, 3.205, 1.763], [7.439, 7.332, 3.146], [0.265, 10.43, 3.637], [6.141, 4.51, 0.537], [0.658, 4.761, 7.334], [0.882, 2.001, 3.608]], "N": [[7.537, 5.043, 5.928], [1.263, 0.704, 4.103], [10.291, 2.496, 3.916], [0.647, 9.427, 2.604], [6.864, 9.966, 9.03], [10.49, 1.521, 8.648], [0.21, 7.339, 8.298], [9.619, 10.667, 4.031], [4.703, 0.945, 9.839], [0.813, 10.118, 7.93], [8.102, 2.219, 5.546], [0.146, 3.298, 10.074], [8.026, 3.939, 3.26], [1.682, 7.231, 2.006], [0.244, 6.108, 10.468], [5.261, 8.677, 5.12], [3.533, 2.63, 1.043], [2.76, 10.625, 1.273], [7.083, 10.264, 3.661], [5.613, 3.452, 5.773], [3.992, 3.285, 8.108], [8.454, 10.103, 1.798], [5.286, 6.016, 5.248], [9.868, 4.351, 1.67], [9.075, 9.396, 8.789], [3.035, 9.024, 3.227], [2.951, 10.048, 5.801], [6.546, 7.874, 2.246], [3.13, 4.705, 6.267], [0.641, 8.945, 10.599], [4.595, 8.743, 9.738], [1.553, 5.159, 8.42], [5.614, 3.469, 10.376], [7.253, 7.375, 4.607], [1.892, 4.517, 1.314]], "O": [[2.553, 7.091, 10.19], [0.228, 0.768, 0.756], [7.585, 9.739, 6.362], [8.743, 1.811, 1.652], [9.472, 7.19, 5.887], [5.876, 10.231, 0.917], [10.464, 0.983, 6.335], [5.792, 0.685, 5.775], [7.396, 7.419, 7.4], [0.545, 5.574, 6.239], [3.17, 2.043, 5.581], [1.779, 2.629, 2.789], [10.481, 3.751, 7.538], [5.0, 4.666, 1.393], [2.997, 7.302, 5.183], [7.362, 5.022, 0.781], [3.136, 5.312, 3.605], [3.889, 0.51, 3.48], [2.78, 8.248, 7.798], [4.137, 6.143, 8.523], [8.594, 6.596, 2.718], [6.422, 2.093, 7.961], [0.924, 8.398, 5.926], [2.114, 1.336, 9.894], [8.443, 0.566, 10.407]], "Si": [[3.603, 8.772, 4.832], [1.062, 10.122, 1.065], [2.854, 0.674, 4.774], [3.644, 7.66, 9.077], [0.317, 4.574, 0.459], [3.372, 1.11, 0.177], [8.398, 5.179, 2.036], [6.799, 9.468, 2.026], [3.96, 3.223, 6.357], [1.918, 9.291, 6.926], [5.218, 2.42, 9.06], [5.464, 10.067, 10.028], [3.217, 4.904, 8.027], [9.568, 1.341, 5.062], [10.705, 8.967, 8.96], [6.532, 2.019, 6.334], [2.379, 5.748, 2.293], [9.324, 2.981, 2.564], [1.22, 7.393, 0.311], [7.975, 3.792, 4.899], [0.171, 7.138, 6.576], [6.44, 9.984, 5.196], [3.598, 5.826, 5.118], [7.647, 8.999, 7.834], [7.961, 6.75, 5.987], [0.56, 1.636, 10.145]]}}, "notes_on_the_results": {"known_limit": "Over the 6 cells of amorphous Si₆₁B₃₉ oxynitride with 59% N, 11 of the 97 B atoms have only two neighbours. The learned potential's fast quench often leaves such atoms, so boron's coordination here, and the properties that depend on it, needn't be a real glass's."}, "run_times": ["melt and quench on the learned potential PET-MAD-S 1.6 (with VASP's single points, to correct its pressure), 6 runs (96 to 103 atoms): 5,355 to 15,683 s each on 4 vCPUs (AMD EPYC).", "r²SCAN+rVV10 relaxation in VASP, 6 runs (96 to 103 atoms): 168 to 594 s each on 16 vCPUs (AMD EPYC, Intel Xeon).", "r²SCAN response to a field in VASP, 4 runs (98 to 103 atoms): 678 to 1,268 s each on 16 vCPUs (AMD EPYC, Intel Xeon).", "r²SCAN+rVV10 force constants in VASP, 4 runs (98 to 103 atoms): 332 to 756 s each on 16 vCPUs (AMD EPYC).", "r²SCAN+rVV10 elastic constants in VASP, 6 runs (96 to 103 atoms): 500 to 853 s each on 16 vCPUs (AMD EPYC, Intel Xeon).", "HSE06 levels in VASP, 4 runs (98 to 103 atoms): 99 to 153 s each on 16 vCPUs (AMD EPYC, Intel Xeon).", "r²SCAN optical spectrum in VASP, 4 runs (98 to 103 atoms): 280 to 573 s each on 16 vCPUs (AMD EPYC, Intel Xeon).", "r²SCAN response to a field in VASP (again, by damped steps, as the Born charges had missed their sum rule), 3 runs (98 to 103 atoms): 863 to 2,344 s each on 16 vCPUs (AMD EPYC, Intel Xeon)."]}